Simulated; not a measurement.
{"formula": "Ni2GeF8", "space_group": "C2/m", "property": "altermagnetism and spin splitting", "method": {"name": "r²SCAN+U (U = 2.4 eV on Ni)", "program": "dft", "known_error": "Its classing of a given order agreed with a second analysis for all 137 antiferromagnets in our tests, so it is as sure as the calculated order and structure."}, "notes": ["These values belong to the calculated collinear order, which may well not be the real one, and another order would have others.", "The remaining notes are on the crystal's structure and ground state.", "In our tests on five chlorides and bromides, the gap in r²SCAN with a U was up to 1.5 eV too narrow. We have tested no fluoride, whose gap may be several eV too narrow.", "r²SCAN+U can choose the wrong magnetic order, or give one to a crystal that really has none."], "values": {"is_altermagnet": false, "largest_spin_moment_within_a_sphere_μB": 1.75}, "structure": {"cell": {"a": 8.889, "b": 6.568, "c": 4.193, "beta": 89.7}, "sites": [["Ni", "4i", 0.3803, 0, 0.2429], ["Ge", "2a", 0, 0, 0], ["F", "4i", 0.1585, 0, 0.2634], ["F", "4i", 0.3976, 0, 0.7434], ["F", "8j", 0.0971, 0.1942, 0.7741]], "relaxed_in": "r²SCAN+U (U = 2.4 eV on Ni)", "starting_structure": "a calculated one from the Alexandria database"}, "ground_state": {"method": "r²SCAN+U", "program": "dft", "energy_above_hull_meV_per_atom": 74, "magnetic_order": "antiferromagnetic"}, "notes_on_the_results": {"notes": ["In the calculated order, spins are parallel out to 2.94 Å, and opposed in all of the Ni–Ni pairs at 3.04 Å and in all at 4.19 Å. The real crystal's pattern can be another.", "It isn't an altermagnet, since a translation takes one spin's atoms to the other's, which makes the two spins' bands the same at every k-point. None of the orders that were searched is one."]}}